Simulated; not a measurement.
{"formula": "GeAsP", "space_group": "C2", "property": "large polarons", "method": {"name": "r²SCAN+rVV10, by Fröhlich's model and Feynman's solution of it, from the band masses, the Born charges and the vibrations at Γ, with the response to a field in r²SCAN", "program": "dft", "known_error": "In our tests on six simple semiconductors and halides, the electrons' coupling lay within 20% of the value that follows from measurements in five (listed by Devreese, arXiv:cond-mat/0004497) and was half of it in CuCl (whose measured phonon we took from memory), and holes, edges of d or f bands and compounds of Pb, Bi or Po weren't tested."}, "notes": ["Spin–orbit coupling is left out. Where an edge is made of the levels of As, other than s levels, it can change that carrier's mass severalfold, and the other values change with the mass.", "Masses are in electron masses, at the polar phonons' energy from each band edge, and α is the Fröhlich coupling. The model leaves out short-range forces, which can trap a carrier whatever its α.", "Here k is in the reciprocal vectors of the cell that is given.", "The remaining notes are on the crystal's structure and ground state.", "The gap in r²SCAN+rVV10 is typically 20 to 30% too narrow, by our tests."], "values": {"electron_frohlich_coupling": 0.119, "electron_polaron_binding_meV": 3.7, "electron_polaron_mass_m_e": 0.44, "hole_frohlich_coupling": null, "hole_polaron_binding_meV": null, "hole_polaron_mass_m_e": null, "mean_longitudinal_polar_phonon_meV": 31}, "structure": {"cell": {"a": 12.807, "b": 5.036, "c": 5.041, "beta": 110.36}, "sites": [["Ge", "4c", 0.2499, 0, 0.246], ["As", "4c", 0.1217, 0.6594, 0.2969], ["P", "4c", 0.1329, 0.3314, 0.9783]], "relaxed_in": "r²SCAN+rVV10", "starting_structure": "a calculated one from the Alexandria database"}, "ground_state": {"method": "r²SCAN+rVV10", "program": "dft", "energy_above_hull_meV_per_atom": 60, "magnetic_order": "none"}, "notes_on_the_results": {"notes": ["ε∞ is 8.82 and ε₀ is 9.57, and 1/ε∞ − 1/ε₀, as a mean over directions, is 0.00861. The longitudinal polar modes that screen most lie between 19 and 47 meV.", "Electrons, at a point near k = (0.31, 0.23, −0.24): the conductivity mass is 0.43, and α uses ⟨√m⟩² = 0.44. Summed over the polar modes, α is 0.12, and with a mean phonon of 31 meV the length √(ħ/2mω) is 16.7 Å. The polaron is bound by 3.7 meV, and its mass is 0.44. Another valley at a point near k = (1.1, 0.18, −0.16), 0.10 eV further from the gap, is left out.", "Holes, at a point near k = (0.42, 0, −0.46): the conductivity mass is 0.81, and α uses ⟨√m⟩² = 0.82. Summed over the polar modes, α is 0.17, and with a mean phonon of 31 meV the length √(ħ/2mω) is 12.3 Å. The polaron is bound by 5.1 meV, and its mass is 0.83. None of these numbers for the holes counts as a value, since in r²SCAN+rVV10 another valley at a point near k = (0, 0.44, 0), or a flat stretch of the band, lies within 0.05 eV of their edge, and the model leaves that out."]}, "run_times": {"this_property": ["r²SCAN+rVV10 finite-difference Γ-point phonons with their ground state (6 atoms, 120 k-points): 76 s on 16 vCPUs (Intel Xeon).", "r²SCAN DFPT permittivity and Born charges with their ground state (6 atoms, 120 k-points, 540-point k-mesh for the density and further k-points of its own for the field's response): 57 s on 16 vCPUs (Intel Xeon).", "r²SCAN+rVV10 single point with band energies, 2 runs (6 atoms, 60 k-points): 10 s (bands at 197 k-points) and 15 s (bands at 392 k-points) on 16 vCPUs (Intel Xeon).", "r²SCAN+rVV10 single point with band energies, 7 runs (6 atoms, 60 k-points): from 11 s (bands at 1 k-point) to 23 s (bands at 20 k-points) on 4 vCPUs (Intel Xeon), summing to 1.8 min.", "Together these used 49 vCPU-minutes."]}}